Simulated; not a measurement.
{"film": "amorphous In–Ga–Zn oxide (In:Ga:Zn = 2:3:1)", "defect": "an oxygen vacancy", "method": "Plane-wave PAW DFT in VASP 6.6.1, with the potentials In_d, Ga_d_GW, Zn, O and H, at 450 eV, in a periodic amorphous cell of about 72 metal atoms, made self-consistent at the one k-point (¼, ¼, ¼). Each run begins with a rough one in PBEsol, which in a charged cell gives a BRMIX warning, as it starts from neutral atoms. Every run is a single point at a structure that r²SCAN relaxed in our DFT code, in a cell that a learned potential had quenched. A defect's structure is a minimum from a search about one site. It needn't be the lowest there, nor its charge the stable one. The cell has one defect for about 100 O, and a uniform background cancels any charge. Its O are matched to the perfect film's by the least movement, which also names any vacant site, and a distance from the defect is from the nearest of that site and its H. The O K edge is the absorption of X-rays by one O's 1s electron, in the dipole approximation, as the mean of three polarisations. The cell is made self-consistent, without spin, with a whole 1s electron or half of one taken from that O and from the cell, in the meta-GGA r²SCAN or LAK. With that density held, the empty levels are found at four special k-points. A line's energy is its level, plus the cost in total energy of the whole hole in the same functional, plus one constant for each method, which puts crystalline ZnO's highest peak at 537.6 eV, the median of seven published spectra, which span 1.1 eV. Lines are Gaussians, 1 eV wide at half height, and there are no vibrations or excitations of a second electron. Everything is for 528 to 548 eV. The edge is where the cross-section first reaches 0.25 Mb, the mean energy is weighted by it, and a peak is a maximum that stands out by 3% of the highest. An initial-state shift is the depth of r²SCAN's 1s level with no hole, less the mean in the perfect cell. For that, the levels of the half of the atoms that lie furthest from the defect are aligned with the perfect cell's. The O is the hydroxyl's, or at a vacancy the one within 4 Å whose level the vacancy changes most, up or down. It's compared with the O at the same site of the perfect film. A film's spectrum would be the mean over all its O. The initial-state shifts aren't corrected for the charged defect's periodic images or background. In, Ga and Zn count as bonded to O within 2.65, 2.35 and 2.5 Å, and to H within 2.45, 2.2 and 2.25, and H to O within 1.3.", "film's_making": "The film is modelled by 8 cubic, periodic and stoichiometric cells of 174 atoms, with no surface and no hydrogen of their own. A learned potential cooled each from a melt, at 10 K/ps from 1,900 to 700 K, at no pressure. r²SCAN relaxed the cells to zero pressure, though a cube keeps a shear stress of about 1 GPa, and aged them: it put a vacancy (neutral, and +2) or a proton at each O, or a hydride beside each metal atom, relaxed, undid that and relaxed again, and kept any form that was over 0.04 eV lower with no O–O or metal–metal bond. A wider search can still find lower ones. A sputtered or ALD film isn't made so, and its structure may differ.", "known_errors": "At three sites in r²SCAN with a whole hole, a 3×3×3 mesh in place of the four k-points changed the cross-section by 1% on average, and moved the edge and peaks by at most 0.1 eV, though a faint peak can come or go. No larger cell was tried, and no second code has repeated a spectrum.", "lab_check": "Six measured peaks of crystalline β-Ga₂O₃, In₂O₃ and Mg(OH)₂ were compared with our nearest ones. On the scale that we had fixed beforehand, from the highest peaks of ZnO and MgO, r²SCAN's with a whole hole were 1.0 eV off on average, or 30% of the peaks' spacing, which misses our bar of 15%. That matched different peaks of MgO, so after seeing the spectra we set the scale here on ZnO alone. On it the miss is 0.5 eV (15%) with a whole hole in either functional, which is no fresh test. Half a hole does as well on the oxides, but gives no separate first peak in the hydroxide. The heights weren't checked, and we found no measured spectrum of a film like these or of a defect.", "series": "O K edges: oxygen vacancies in amorphous In–Ga–Zn oxide (In:Ga:Zn = 2:3:1)", "cell": {"name": "cell 2, site 132", "atoms_with_no_defect": "In24 Ga36 Zn12 O102", "side_Å": 12.98, "film's_density_g/cm³": 5.81}, "charge": "+2", "metals_about_the_vacant_site_in_the_perfect_film": "InGaZn", "atoms_within_4_Å_of_the_defect_or_described_below,_by_their_numbers_in_this_cell,_xyz_in_Å": "the vacant site: 0.00 0.00 0.00; In 16: -1.10 -2.20 -1.41; Zn 64: -1.19 0.15 2.63; O 159: -0.93 2.57 -0.98; O 161: 2.52 -0.55 -1.53; Ga 56: 2.85 0.99 -0.50; O 167: 0.26 1.43 2.72; O 160: -2.54 -2.03 0.01; In 15: -2.36 2.24 0.49; O 129: 0.32 -3.30 -0.11; O 155: -1.28 -1.77 2.62; O 98: 0.61 -2.26 -2.53; Ga 58: 0.76 3.28 -0.79; O 101: 3.00 1.18 1.28; Zn 71: 0.13 -2.95 1.85; O 74: 2.19 2.35 -1.50; O 153: -2.86 0.84 1.99; O 72: -3.45 0.84 -0.74; Ga 59: 1.71 -0.81 -3.29", "about_this_form": ["The film doesn't go back once this defect is undone, so its changes include a lasting rearrangement."], "O": "atom 101", "is": "the most changed O within 4 Å", "neighbours_(and_how_many_O_each_metal_has)": "Ga at 1.79 Å (4 O), In at 2.09 Å (6 O)", "from_the_defect_Å": 3.47, "in_the_perfect_film": "Ga at 1.79 Å (4 O), In at 2.06 Å (6 O)", "moved_from_there_Å": 0.49, "initial-state_shift_in_r²SCAN_eV": -0.42, "of_which_the_change_from_the_perfect_film_eV": 0.68, "absorption_in_the_perfect_film": {"cross-section_in_Mb_at_every_0.5_eV_from_528_eV": {"r²SCAN, whole hole": "0.00 0.00 0.00 0.01 0.04 0.12 0.25 0.37 0.44 0.64 0.85 0.98 0.97 0.80 0.64 0.55 0.52 0.50 0.55 0.67 0.75 0.74 0.74 0.76 0.67 0.52 0.43 0.43 0.42 0.40 0.38 0.35 0.32 0.28 0.26 0.27 0.28 0.30 0.29 0.27 0.27", "r²SCAN, half a hole": "0.00 0.00 0.01 0.03 0.08 0.16 0.24 0.27 0.38 0.55 0.71 0.91 1.06 1.02 0.86 0.71 0.62 0.58 0.62 0.75 0.84 0.87 0.95 1.02 0.87 0.69 0.62 0.56 0.51 0.50 0.48 0.44 0.39 0.33 0.31 0.31 0.34 0.34 0.31 0.29 0.31", "LAK, whole hole": "0.00 0.00 0.00 0.01 0.05 0.14 0.26 0.35 0.43 0.66 0.87 0.98 0.97 0.81 0.63 0.52 0.49 0.48 0.55 0.65 0.71 0.69 0.71 0.73 0.66 0.51 0.42 0.43 0.42 0.39 0.36 0.34 0.31 0.28 0.26 0.26 0.28 0.29 0.27 0.25 0.26"}, "peaks_in_eV_(and_Mb)": {"r²SCAN, whole hole": "533.7 (1.00), 539.4 (0.76), 546.7 (0.30)", "r²SCAN, half a hole": "534.1 (1.07), 539.4 (1.02)", "LAK, whole hole": "533.7 (1.00), 539.4 (0.73), 546.5 (0.29)"}, "edge_eV": {"r²SCAN, whole hole": 530.99, "r²SCAN, half a hole": 531.17, "LAK, whole hole": 530.97}, "mean_energy_eV": {"r²SCAN, whole hole": 538.06, "r²SCAN, half a hole": 538.36, "LAK, whole hole": 537.99}}, "absorption_with_the_defect": {"cross-section_in_Mb_at_every_0.5_eV_from_528_eV": {"r²SCAN, whole hole": "0.00 0.00 0.00 0.00 0.02 0.10 0.24 0.40 0.49 0.50 0.64 0.88 0.97 1.04 0.98 0.73 0.55 0.53 0.54 0.54 0.56 0.58 0.59 0.66 0.70 0.67 0.57 0.47 0.40 0.35 0.28 0.24 0.26 0.29 0.33 0.33 0.36 0.43 0.44 0.36 0.32", "r²SCAN, half a hole": "0.00 0.00 0.00 0.01 0.03 0.09 0.19 0.30 0.38 0.50 0.70 0.83 0.95 1.21 1.16 0.85 0.72 0.68 0.65 0.65 0.66 0.66 0.72 0.85 0.94 0.89 0.76 0.63 0.53 0.41 0.32 0.29 0.31 0.35 0.36 0.38 0.45 0.50 0.44 0.38 0.36", "LAK, whole hole": "0.00 0.00 0.00 0.01 0.05 0.16 0.29 0.41 0.46 0.48 0.65 0.87 0.94 1.06 1.00 0.69 0.50 0.49 0.52 0.53 0.53 0.55 0.57 0.64 0.67 0.63 0.54 0.44 0.38 0.33 0.28 0.26 0.28 0.31 0.33 0.34 0.37 0.44 0.42 0.34 0.30"}, "peaks_in_eV_(and_Mb)": {"r²SCAN, whole hole": "534.6 (1.05), 540.0 (0.70), 546.8 (0.45)", "r²SCAN, half a hole": "534.7 (1.25), 540.0 (0.94), 546.4 (0.50)", "LAK, whole hole": "534.7 (1.07), 539.9 (0.67), 546.6 (0.44)"}, "edge_eV": {"r²SCAN, whole hole": 531.04, "r²SCAN, half a hole": 531.24, "LAK, whole hole": 530.86}, "mean_energy_eV": {"r²SCAN, whole hole": 538.28, "r²SCAN, half a hole": 538.54, "LAK, whole hole": 538.23}}, "change_from_the_perfect_film_eV": {"edge": {"r²SCAN, whole hole": 0.04, "r²SCAN, half a hole": 0.07, "LAK, whole hole": -0.11}, "mean energy": {"r²SCAN, whole hole": 0.22, "r²SCAN, half a hole": 0.18, "LAK, whole hole": 0.23}}, "run_times": ["r²SCAN ground state, with core levels and field gradients, in VASP, 2 runs (173 to 174 atoms): 697 to 757 s each on 16 vCPUs (AMD EPYC).", "r²SCAN single point with a core hole, and its absorption at that density, in VASP, 2 runs (173 to 174 atoms): 1,656 to 2,653 s each on 16 vCPUs (AMD EPYC).", "r²SCAN single point with half a core hole, and its absorption at that density, in VASP, 2 runs (173 to 174 atoms): 3,018 to 3,665 s each on 16 vCPUs (Intel Xeon).", "LAK single point with a core hole, and its absorption at that density, in VASP, 2 runs (173 to 174 atoms): 2,359 to 2,365 s each on 16 vCPUs (AMD EPYC, Intel Xeon).", "LAK ground state, with core levels and field gradients, in VASP, 2 runs (173 to 174 atoms): 854 to 1,024 s each on 16 vCPUs (AMD EPYC, Intel Xeon)."]}